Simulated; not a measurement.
{"formula": "MgSiF6·6H2O", "space_group": "P2_1/c", "property": "relaxed structure and formation energy", "method": {"name": "r²SCAN+rVV10", "program": "dft", "known_error": "On molecular and organic crystals with hydrogen in our tests, none with a Hubbard U, it put 14 formation energies 0.1 eV per atom below their measured enthalpies, and made volumes 5% too small, on average. Its competing phases and elements may have used any of our builds. Put on one zero, their energies agreed within 0.13 meV per atom in nine of ten, but about one magnetic run in fifty ended in another state."}, "notes": ["The hull is built from a list of measured and predicted phases of these elements, in the same method. Most of those were relaxed by a learned potential and then loosely by DFT, which in a few left the potential's cell as it was.", "The formation energy leaves out zero-point energy, which matters with so much hydrogen.", "The cohesive energy is relative to free atoms, and not to free molecules.", "A label such as H1 counts that element's sites, in the structure's order.", "Our list of phases has no other structure of this formula, so none was compared.", "In a crystal of molecules, the gap in r²SCAN+rVV10 was typically 35 to 45% narrower than by G₀W₀ in our tests."], "caution": "Some of these results are doubtful; see the notes after them.", "values": {"formation_energy_eV_per_atom": -1.868, "energy_above_hull_meV_per_atom": 3, "cohesive_energy_eV_per_atom": 4.06, "band_gap_eV": 6.51, "gap_is_direct": true, "least_direct_gap_eV": 6.51, "density_g_per_cm3": 1.87, "volume_Å3_per_atom": 9.37, "magnetic_order": "none", "dimensions_of_bonding": 0, "is_polar": false, "nearest_neighbours_Å": {"H–O": 0.97, "Si–F": 1.69, "Mg–O": 2.04}, "neighbours": {"Mg": "6 O (2 at 2.04, 2 at 2.05 and 2 at 2.06 Å) [MgO₆ octahedron]", "H1, H2, H3, H4, H5 and H6": "1 O at 0.97 Å, facing 1 F at 1.75 to 1.81 Å (O–H···F 165 to 178°)", "Si": "6 F (2 at 1.69 and 4 at 1.70 Å) [SiF₆ octahedron]", "O1, O2 and O3": "2 H at 0.97 Å (107° apart) and 1 Mg at 2.04 to 2.06 Å", "F1, F2 and F3": "1 Si at 1.69 to 1.70 Å"}, "lowest_mixture_of_other_formulas": [{"formula": "(H3O)2SiF6·4H2O", "space_group": "P2_1/c", "share_of_atoms": 0.692, "formation_energy_eV_per_atom": -1.651, "structure_is_from": "the Materials Project"}, {"formula": "H2O", "space_group": "R-3", "share_of_atoms": 0.154, "formation_energy_eV_per_atom": -1.067, "structure_is_from": "the Materials Project"}, {"formula": "MgF2", "space_group": "P4_2/mnm", "share_of_atoms": 0.115, "formation_energy_eV_per_atom": -3.872, "structure_is_from": "the Materials Project"}, {"formula": "SiO2", "space_group": "P3_221", "share_of_atoms": 0.038, "formation_energy_eV_per_atom": -3.055, "structure_is_from": "the Materials Project"}], "energy_above_that_mixture_meV_per_atom": 3}, "measured": ["Measured at an unlisted temperature: a = 6.790 Å, b = 9.495 Å, c = 8.444 Å and β = 99.84° (Zhurnal Neorganicheskoi Khimii 49, 1161, 2004; COD 1534358). The relaxed volume is 9.2% smaller. In the measured cell, the relaxed fractional coordinates put every atom within 0.26 Å of its measured place.", "Measured: density 1.788 g/cm³.", "Measured: formation enthalpy -4579 kJ/mol for MgSiF6(H2O)6 (monoclinic).", "Measured: volume 10.32 Å³/atom (diffraction)."], "structure": {"cell": {"a": 6.339, "b": 9.304, "c": 8.357, "beta": 98.83}, "sites": [["Mg", "2a", 0, 0, 0], ["H", "4e", 0.0476, 0.07, 0.3216], ["H", "4e", 0.1933, 0.5351, 0.2351], ["H", "4e", 0.251, 0.7376, 0.5282], ["H", "4e", 0.2419, 0.6781, 0.7018], ["H", "4e", 0.275, 0.2213, 0.0184], ["H", "4e", 0.3854, 0.1005, 0.1298], ["Si", "2d", 0.5, 0, 0.5], ["O", "4e", 0.0564, 0.5452, 0.2719], ["O", "4e", 0.1691, 0.6772, 0.5909], ["O", "4e", 0.2792, 0.1179, 0.0353], ["F", "4e", 0.2656, 0.0909, 0.4783], ["F", "4e", 0.3737, 0.6452, 0.9065], ["F", "4e", 0.452, 0.5633, 0.1811]], "relaxed_in": "r²SCAN+rVV10", "before_relaxation": {"source": "a measured one from the Crystallography Open Database", "space_group": "P2_1/c", "cell": {"a": 6.79, "b": 9.495, "c": 8.444, "beta": 99.84}, "sites": [["Mg", "2a", 0, 0, 0], ["H", "4e", 0.027, 0.0616, 0.308], ["H", "4e", 0.167, 0.524, 0.249], ["H", "4e", 0.236, 0.721, 0.54], ["H", "4e", 0.24, 0.674, 0.697], ["H", "4e", 0.268, 0.209, 0.027], ["H", "4e", 0.359, 0.108, 0.128], ["Si", "2d", 0.5, 0, 0.5], ["O", "4e", 0.0622, 0.5356, 0.2736], ["O", "4e", 0.1831, 0.668, 0.5902], ["O", "4e", 0.2607, 0.1266, 0.0493], ["F", "4e", 0.271, 0.0883, 0.4704], ["F", "4e", 0.3769, 0.6437, 0.9115], ["F", "4e", 0.4524, 0.5557, 0.1796]]}}, "notes_on_the_results": {"notes": ["DFT reaches this structure both by itself and after a learned potential has taken the relaxation's first steps. No distortion of lower symmetry was looked for, except any that an order of spins or orbitals brings, so the crystal may be unstable against one.", "Its volume ends 9% smaller and its cell's a ends 7% shorter than in the measured structure from which it began. The calculation leaves out thermal and zero-point expansion.", "The strongest bonds, judged by their lengths, form separate MgO₆H₁₂ and SiF₆ groups, and the shortest contact between those is H–F at 1.75 Å. Between atoms other than H it is O–F at 2.72 Å.", "The formation energy is relative to hcp Mg, H₂ molecules, diamond Si, O₂ molecules and F₂ molecules.", "The relaxed crystal is itself among the listed phases, one from the Materials Project, and the Materials Project or the COD lists a sample in its space group.", "No moments survive from a start with parallel spins.", "The band gap is direct, at Γ."]}, "run_times": {"relaxation_and_ground_state": ["The learned potential PET-MAD, first guess at the structure, which DFT may not use (52 atoms): 13 s on 4 vCPUs (Intel Xeon).", "r²SCAN+rVV10 single point, 2 runs (52 atoms, spin-polarised): 7 s (20 k-points) and 9 s (24 k-points) on 16 vCPUs (AMD EPYC).", "r²SCAN+rVV10 relaxation, 4 runs (52 atoms): from 10 s (16 k-points, 2 steps) to 16 s (24 k-points, 9 steps) on 16 vCPUs, summing to 54 s.", "r²SCAN+rVV10 single point with band energies, 2 runs (52 atoms, 24 k-points): 13 s (bands at 70 k-points) and 14 s (bands at 15 k-points) on 16 vCPUs.", "Together these used 27 vCPU-minutes."]}}